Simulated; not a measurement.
{"formula": "YNi4Al", "space_group": "Cmmm", "property": "electric field gradients and quadrupole couplings", "method": {"name": "r²SCAN", "program": "our DFT code", "known_error": "In our tests on 74 crystals, 83 quadrupole couplings of various elements lay typically 10% from the measured ones, and within 25% four times in five, though small ones can be far off."}, "notes": ["The gradients are for atoms at rest. Vzz is the tensor's principal value of largest size. A coupling is the size of eQVzz/h, for the isotope's tabulated quadrupole moment Q (Stone, IAEA, INDC(NDS)-0833, 2021). A site's number counts its element's sites in the structure's order."], "caution": "Some of these results are doubtful; see the notes after them.", "values": {"sites": {"Y": {"Vzz_1e21_V_per_m2": 7.98, "asymmetry": 0.11}, "Ni1": {"Vzz_1e21_V_per_m2": 2.39, "asymmetry": 0.9, "isotope": "61Ni", "quadrupole_coupling_size_MHz": 9.36, "highest_NQR_line_MHz": 5.27}, "Ni2": {"Vzz_1e21_V_per_m2": -0.65, "asymmetry": 0.87, "isotope": "61Ni", "quadrupole_coupling_size_MHz": 2.55, "highest_NQR_line_MHz": 1.42}, "Al": {"Vzz_1e21_V_per_m2": 2.71, "asymmetry": 0.76, "Vzz_axis": "along a", "isotope": "27Al", "quadrupole_coupling_size_MHz": 9.61, "highest_NQR_line_MHz": 2.64}}}, "structure": {"cell": {"a": 4.975, "b": 8.381, "c": 3.979}, "sites": [["Y", "2a", 0, 0, 0], ["Ni", "4f", 0.25, 0.25, 0.5], ["Ni", "4i", 0, 0.3313, 0], ["Al", "2c", 0.5, 0, 0.5]], "relaxed_in": "r²SCAN", "starting_structure": "a guess, made by putting other elements into another crystal's structure, and relaxing or resizing it with learned potentials"}, "ground_state": {"method": "r²SCAN", "program": "our DFT code", "energy_above_hull_meV_per_atom": 0, "magnetic_order": "none"}, "notes_on_the_results": {"notes": ["By Löwdin's projections, Al's p orbital along the axis of Vzz holds 0.82 electrons, and the two across it 0.91 each on average. These counts move charge from anions to cations, so they compare only between sites with like neighbours, and to about 0.03 electron. In our tests an imbalance of under 0.2 electron followed the gradient poorly.", "The gradient at Ni1 and Ni2 is less sure than the known error says. In our repeats of gradients over 0.3 × 10²¹ V/m² that passed our other checks, our DFT code's and VASP's sizes differed by over a quarter at 17 of 48 sites of Ni and 12 of 44 of Ir, against 4% of all others.", "At Y, Ni1 and Ni2, a coarser mesh of k-points may change the gradient by up to a quarter, or by 0.04 × 10²¹ V/m² where it is small.", "Where the asymmetry is near 1, Vzz's sign and axis say little."]}, "run_times": {"this_property": ["Our DFT code, r²SCAN single point with electric field gradients (6 atoms, 4,800 k-points): 21 s on 16 vCPUs (AMD EPYC).", "Our DFT code, r²SCAN single point with electric field gradients (6 atoms, 2,304 k-points): 34 s on 4 vCPUs (AMD EPYC).", "Our DFT code, r²SCAN single point (6 atoms, 1,100 k-points): 25 s on 4 vCPUs (AMD EPYC).", "Together these used 9.5 vCPU-minutes."]}}